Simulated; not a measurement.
{"formula": "Rb2SrThS4", "space_group": "P2/m", "property": "point defect", "of": {"defect": "Sr on Th's site"}, "method": {"name": "HSE06 supercell at one k-point, with the atoms held where r²SCAN+rVV10 left them after a search in PBEsol, and corrected for its size", "program": "VASP 6.6.1, with our DFT code for the band gap and the permittivities, and pydefect 0.10.1 for the correction", "known_error": "This sort of defect wasn't checked systematically, but donors' levels deeper than 0.1 eV were 0.3 eV from measured ones on average, and anion vacancies' 0.5 eV; it binds localised holes less deeply than our study in r²SCAN, by up to 2 eV in the widest gaps."}, "notes": ["Charges from +2 to −2 were calculated, in a supercell of 48 atoms whose images lie 11.3 Å apart. There, at one mean-value k-point, away from Γ, VASP relaxed 18 defect structures with PBEsol, and then, with r²SCAN+rVV10, the best at each charge that the defect held. A relaxation stops, often at its first step in the second functional, once it is predicted to gain under 4 meV more in the first or 8 meV in the second, and that gain is counted. One that runs out of steps may have up to 50 meV left. The size correction (after Kumagai and Oba) uses a static permittivity of 7.2 to 12.3 by axis.", "VASP then ran HSE06 on four of the defect's structures and on the perfect cell, with the atoms held. Those are the states that were stable in r²SCAN or might become so, and the hybrid hasn't tested any other charge. The valence-band top is the perfect cell's highest level, moved by r²SCAN's step from its k-point to the true top, and the gap of 3.2 eV is HSE06's by our DFT code. These values leave out spin–orbit coupling, which hardly changes the ground state's gap.", "This Sr has no valence electron left to give once the defect's charge is −2, so at 0 the further holes are on the host's atoms. Only the nearest neighbours are listed, so longer bonds may be left out.", "The remaining notes are on the crystal's structure and ground state.", "The gap in r²SCAN+rVV10 is typically 20 to 30% too narrow, by our tests."], "caution": "Some of these results are doubtful; see the notes after them.", "structure": {"cell": {"a": 7.405, "b": 4.277, "c": 7.987, "beta": 107.87}, "sites": [["Rb", "1a", 0, 0, 0], ["Rb", "1e", 0.5, 0.5, 0], ["Sr", "1f", 0, 0.5, 0.5], ["Th", "1g", 0.5, 0, 0.5], ["S", "2m", 0.2556, 0, 0.701], ["S", "2n", 0.2831, 0.5, 0.3007]], "relaxed_in": "r²SCAN+rVV10", "starting_structure": "a calculated one from the Alexandria database"}, "values": {"host_band_gap_eV": 3.2, "stable_charges": [0, -2], "further_charges_may_be_stable": true, "transition_levels": [{"charges": "0/-2", "above_valence_band_eV": 0.92, "below_conduction_band_eV": 2.28}]}, "ground_state": {"method": "r²SCAN+rVV10", "program": "our DFT code", "energy_above_hull_meV_per_atom": 1, "magnetic_order": "none"}, "notes_on_the_results": {"notes": ["As the Fermi level rises through the gap, the defect's charge goes from 0 to −2. (0/−2) lies 0.92 eV above the valence-band top and 2.28 eV below the conduction-band bottom. It takes more than one electron at once (negative U), and there the charge −1 lies 0.17 eV higher. No positive state was found to be stable in the gap.", "Counting from the valence-band top, the study from r²SCAN+rVV10's energies, in the same gap, has (0/−1) unsettled at 0.26 eV; (−1/−2) at 1.27 eV. That study's energy at a charge of −1 isn't plain r²SCAN's, whose self-interaction tends to spread a carrier. The trapped hole's energy is taken from its orbital, as calculated in the same structure without that carrier.", "At a charge of −2, it has 6 S at 2.98 to 3.07 Å, where Th had 6 S at 2.76 to 2.85 Å. At a charge of 0, it has 6 S at 2.81 to 3.06 Å, where Th had 6 S at 2.76 to 2.85 Å, and lies 0.6 Å off the site, and 2 S atoms have moved 0.8 to 1.0 Å off their sites, and two S have formed a bond of 2.15 Å.", "With self-interaction taken out, the study in r²SCAN traps a hole 1.27 eV from the valence-band top, at a charge of −1. Methods can differ by half an eV or more on such a carrier, even on one structure.", "Much of the conduction-band bottom lies on Th, whose 5f levels r²SCAN+rVV10 misplaces, so the defect's levels are less sure than usual. At a charge of +1, r²SCAN+rVV10's own state would be stable. It is left out, since this method can't put a further hole's energy on the same footing as the trapped first one's, so the defect may well turn positive.", "HSE06 often makes so wide a gap too narrow, by a few tenths of an eV or, in the widest, by over 2 eV, so levels may lie further from one edge or both than is given, and one just inside the true gap may be missed."]}, "run_times": {"this_property": ["Our DFT code, r²SCAN single point, 2 runs (8 atoms): 8 s (36 k-points) and 12 s (168 k-points) on 4 vCPUs.", "Our DFT code, r²SCAN single point with band energies, 3 runs (8 atoms): from 12 s (36 k-points, bands at 30 k-points) to 15 s (36 k-points, bands at 108 k-points) on 4 vCPUs, summing to 40 s.", "Our DFT code, HSE06 single point with band energies (8 atoms, 48 k-points, bands at 4 k-points): 67 s on 16 vCPUs (Intel Xeon).", "Our DFT code, r²SCAN DFPT Γ-point phonons, permittivity and Born charges with their ground state (8 atoms, 60 k-points, further k-points of its own for the field's response): 36 s on 16 vCPUs (Intel Xeon).", "pydefect, finite-size charge corrections, 28 runs: 2 to 5 s each on 4 vCPUs (AMD EPYC), summing to 76 s.", "Its runs, timed or not, include those on the perfect crystal, and the semilocal search for the defect's structures."]}}